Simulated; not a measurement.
{"formula": "SrLa2ZrO6", "space_group": "R3", "property": "electric field gradients and quadrupole couplings", "method": {"name": "r²SCAN", "program": "dft", "known_error": "In our tests on 74 crystals, 83 quadrupole couplings of various elements lay typically 10% from the measured ones, and within 25% four times in five, though small ones can be far off."}, "notes": ["The gradients are for atoms at rest. Vzz is the tensor's principal value of largest size. A coupling is the size of eQVzz/h, for the isotope's tabulated quadrupole moment Q (Stone, IAEA, INDC(NDS)-0833, 2021). A site's number counts its element's sites in the structure's order.", "The remaining notes are on the crystal's structure and ground state.", "The gap in r²SCAN is typically 20 to 30% too narrow, by our tests."], "values": {"sites": {"Sr": {"Vzz_1e21_V_per_m2": 5.53, "asymmetry": 0.0, "isotope": "87Sr", "quadrupole_coupling_size_MHz": 40.8, "highest_NQR_line_MHz": 6.8}, "La1": {"Vzz_1e21_V_per_m2": 20.0, "asymmetry": 0.0, "Vzz_axis": "along c", "isotope": "139La", "quadrupole_coupling_size_MHz": 99.4, "highest_NQR_line_MHz": 21.3}, "La2": {"Vzz_1e21_V_per_m2": 8.39, "asymmetry": 0.0, "Vzz_axis": "along c", "isotope": "139La", "quadrupole_coupling_size_MHz": 41.8, "highest_NQR_line_MHz": 8.96}, "Zr": {"Vzz_1e21_V_per_m2": 3.17, "asymmetry": 0.0, "isotope": "91Zr", "quadrupole_coupling_size_MHz": 13.5, "highest_NQR_line_MHz": 4.05}, "O1": {"Vzz_1e21_V_per_m2": -0.81, "asymmetry": 0.63, "isotope": "17O", "quadrupole_coupling_size_MHz": 0.502, "highest_NQR_line_MHz": 0.141}, "O2": {"Vzz_1e21_V_per_m2": -1.4, "asymmetry": 0.74, "isotope": "17O", "quadrupole_coupling_size_MHz": 0.868, "highest_NQR_line_MHz": 0.24}}}, "structure": {"cell": {"a": 6.034, "c": 15.243}, "sites": [["Sr", "3a", 0, 0, 0], ["La", "3a", 0, 0, 0.2278], ["La", "3a", 0, 0, 0.7289], ["Zr", "3a", 0, 0, 0.5096], ["O", "9b", 0.0511, 0.3382, 0.1136], ["O", "9b", 0.0652, 0.6646, 0.271]], "relaxed_in": "r²SCAN", "starting_structure": "a calculated one from the Alexandria database"}, "ground_state": {"method": "r²SCAN", "program": "dft", "energy_above_hull_meV_per_atom": 67, "magnetic_order": "none"}, "run_times": {"this_property": ["r²SCAN single point with electric field gradients (10 atoms, 6×6×6 k-mesh): 17 s on 4 vCPUs (AMD EPYC)."]}}